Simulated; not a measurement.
{"formula": "K2SnTeSe2", "space_group": "P-1", "property": "orbital make-up of the electronic states", "method": {"name": "r²SCAN+rVV10, with Löwdin's projections of the states", "program": "our DFT code", "known_error": "In our tests on 61 crystals, our DFT code and VASP agreed within 0.05 eV on a centre and 1 point on a share nine times in ten, but another choice of orbitals often changes a share by 10 to 60% of itself, and typically moves a centre by 0.1 eV, or by 0.3 for an early metal's d and 0.7 for a metal's p."}, "notes": ["Our DFT code projects the states on free atoms' orbitals, made orthogonal by Löwdin's method, and our own script averages over energy, so counts and shares are approximate.", "A shell's centre is the mean energy of the middle 80% of its filled states, over all its element's atoms, and its marks are the means around their 10% and 90% points. Its count includes its share of the bonds, so a formally empty shell has one too.", "Energies are from the valence-band top, and states are counted down to −17 eV. A shell may have gaps between its marks, so its centre is a mean and needn't be a level. Weight in a distant band can pull a mark far out, and the centre too.", "The shares of the highest filled and the lowest empty state are means over any states that are degenerate with them. Those within 0.3 eV can differ, since a flatter band nearby can outweigh that state.", "The rest of the states lies in shells that aren't named, such as most elements' outer s, or in no orbital, as between the atoms. Most metals' empty p shells aren't projected on, so their neighbours' counts and shares take in part of that weight.", "These states are calculated without spin–orbit coupling, which would split Se 4p, Sn 5p and Te 5p.", "The remaining notes are on the crystal's structure and ground state.", "The gap in r²SCAN+rVV10 is typically 20 to 30% too narrow, by our tests."], "structure": {"cell": {"a": 6.941, "b": 7.541, "c": 8.852, "alpha": 75.55, "beta": 77.47, "gamma": 68.44}, "sites": [["K", "2i", 0.1159, 0.2195, 0.0862], ["K", "2i", 0.3766, 0.5022, 0.3081], ["Sn", "2i", 0.3334, 0.0699, 0.6967], ["Te", "2i", 0.2624, 0.9387, 0.4458], ["Se", "2i", 0.1368, 0.4166, 0.7086], ["Se", "2i", 0.3497, 0.8116, 0.9371]], "relaxed_in": "r²SCAN+rVV10", "starting_structure": "a calculated one from the Open Quantum Materials Database"}, "values": {"filled_shells": {"K 3p": {"electrons_per_atom": 6.0, "centre_eV": -13.32, "lower_mark_eV": -13.5, "upper_mark_eV": -13.2}, "Sn 5s": {"electrons_per_atom": 1.3, "centre_eV": -7.58, "lower_mark_eV": -12.2, "upper_mark_eV": -5.7}, "Sn 5p": {"electrons_per_atom": 2.2, "centre_eV": null, "lower_mark_eV": null, "upper_mark_eV": -1.7}, "Te 5s": {"electrons_per_atom": 1.8, "centre_eV": -10.38, "lower_mark_eV": -11.5, "upper_mark_eV": -6.1}, "Te 5p": {"electrons_per_atom": 4.5, "centre_eV": -1.78, "lower_mark_eV": -4.5, "upper_mark_eV": -0.4}, "Se 4p": {"electrons_per_atom": 4.9, "centre_eV": -1.21, "lower_mark_eV": -3.4, "upper_mark_eV": -0.4}}, "shares_within_0.3_eV_of_the_valence_band_top_percent": {"Se 4p": 60, "Te 5p": 34, "Sn 5p": 2, "Sn 5s": 1, "the rest": 3}, "shares_within_0.3_eV_of_the_conduction_band_bottom_percent": {"Te 5p": 33, "Sn 5s": 27, "Se 4p": 23, "Sn 5p": 8, "Te 5s": 1, "the rest": 9}, "shares_of_the_highest_filled_state_percent": {"Se 4p": 57, "Te 5p": 36, "Sn 5p": 2, "Sn 5s": 2, "Te 5s": 1, "the rest": 2}, "shares_of_the_lowest_empty_state_percent": {"Te 5p": 35, "Sn 5s": 27, "Se 4p": 23, "Sn 5p": 5, "the rest": 9}}, "ground_state": {"method": "r²SCAN+rVV10", "program": "our DFT code", "energy_above_hull_meV_per_atom": 33, "magnetic_order": "none"}, "notes_on_the_results": {"notes": ["Part of Sn 5p lies far down, among the s bands, which pull its lower mark down to −11.5 eV, and can pull its centre too, which comes out at −4.25 eV, so neither is given as a value.", "The highest energy at which K 3p holds most of the states is −13.14 eV, and the next band begins 0.70 eV above that."]}, "run_times": {"this_property": ["Our DFT code, r²SCAN+rVV10 single point with density of states (12 atoms, 48 k-points, 504-point k-mesh for the density of states): 99 s on 16 vCPUs (Intel Xeon)."]}}